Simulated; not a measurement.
{"formula": "BaCa2Zn", "space_group": "P4/mmm", "property": "magnetic ground state among collinear orders", "method": {"name": "r²SCAN", "program": "dft", "known_error": "On metals with no moment on V to Ni or in an f shell in our tests, it told rightly whether a magnet has a net moment or is an antiferromagnet in 4 of 7, gave moments to 7 of 18 that have no magnetic order, and made weak magnets' moments several times too large. Its competing phases and elements may have used any of our builds. Put on one zero, their energies agreed within 0.13 meV per atom in nine of ten, but about one magnetic run in fifty ended in another state."}, "notes": ["The moments are spins alone, and a site's is that within a sphere whose radius is about 0.4 of its atom's shortest bond."], "caution": "Some of these results are doubtful; see the notes after them.", "values": {"magnetic_order": "antiferromagnetic", "kind_of_order_is_decided_in_this_method": true, "net_moment_μB_per_formula_unit": 0.0, "site_moments_μB": {"Ba": [0.12, -0.12]}}, "structure": {"cell": {"a": 3.798, "c": 10.403}, "sites": [["Ba", "1a", 0, 0, 0], ["Ca", "2h", 0.5, 0.5, 0.3311], ["Zn", "1b", 0, 0, 0.5]], "relaxed_in": "r²SCAN", "starting_structure": "a calculated one from the Alexandria database"}, "ground_state": {"method": "r²SCAN", "program": "dft", "energy_above_hull_meV_per_atom": 45}, "notes_on_the_results": {"notes": ["By their coarse meshes of k-points, the list's energies can be several meV off.", "Spins are parallel out to 8.49 Å, and opposed in all of the Ba–Ba pairs at 10.40 Å and in none at 10.74 Å. The spins form alternating (001) layers, 10.4 Å apart. Only some starts reach its moments, and DFT often gives such a metal moments that the real one lacks, so this one's may not be real.", "This is the lowest state found from five collinear starts. The list's distances and energies, per Ba, are from rougher runs with fewer k-points, on the structure relaxed from parallel spins. With the two compared states relaxed and with the full k-points, this state lies 11.9 meV per Ba below the state without moments."]}}